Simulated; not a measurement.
{"formula": "Ni2PtGe4", "space_group": "R-3m", "property": "plasma frequency and Fermi velocity", "method": {"name": "r²SCAN", "program": "The DFT code and BoltzTraP2 26.3.1", "known_error": "In our tests on 28 metals, its plasma frequencies missed the measured ones by 13% in the median and were mostly too high, most of all in the magnets Fe and FeSn, at 1.7 and 2.6 times the measured."}, "notes": ["BoltzTraP2 interpolated the bands from 264 irreducible k-points. The sums over the Fermi surface are at 300 K, without spin–orbit coupling. The plasma frequency is Drude's, unscreened. All electrons are taken to have one mean free path λ, which isn't calculated. Correlations that make electrons heavier are left out."], "structure": {"cell": {"a": 3.816, "c": 25.404}, "sites": [["Ni", "6c", 0, 0, 0.1011], ["Pt", "3a", 0, 0, 0], ["Ge", "6c", 0, 0, 0.1972], ["Ge", "6c", 0, 0, 0.3868]], "relaxed_in": "r²SCAN", "starting_structure": "a calculated one from the Alexandria database"}, "values": {"plasma_frequency_eV": 6.25, "rms_fermi_velocity_1e5_m_per_s": 8.6, "resistivity_times_mean_free_path_1e-16_ohm_m2": 11.1, "lowest_plasma_frequency_eV": 4.71, "highest_plasma_frequency_eV": 6.89, "resistivity_times_mean_free_path_along_best_axis_1e-16_ohm_m2": 9.14, "resistivity_times_mean_free_path_along_worst_axis_1e-16_ohm_m2": 19.5}, "ground_state": {"method": "r²SCAN", "program": "dft", "energy_above_hull_meV_per_atom": 27, "magnetic_order": "none"}, "notes_on_the_results": {"notes": ["The plasma frequency is 6.89 eV in the ab plane and 4.71 along c, with a root mean square of 6.25. On their own k-mesh, these sums have 0.31 states per eV and atom at the Fermi level.", "The resistivity times λ is 9.14 × 10⁻¹⁶ Ω m² in the ab plane and 19.5 along c, with a harmonic mean of 11.1."]}, "run_times": {"this_property": ["r²SCAN single point with band energies, 2 runs (7 atoms, 400 k-points): 14 s (bands at 80 k-points) and 20 s (bands at 264 k-points) on 4 vCPUs (AMD EPYC).", "r²SCAN single point with band energies (7 atoms, 400 k-points, bands at 320 k-points): 11 s on 16 vCPUs (AMD EPYC).", "BoltzTraP2, band interpolation and Boltzmann transport, 2 runs (7 atoms, 6 bands): 15 s (80 irreducible k-points) and 15 s (264 irreducible k-points) on 4 vCPUs (AMD EPYC).", "Together these used 7.2 vCPU-minutes."]}}